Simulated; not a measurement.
{"formula": "La4Ni3O10", "space_group": "Cmce", "property": "relaxed structure and ground state", "method": {"name": "LDA", "program": "dft", "in_general": "The crystal is relaxed with density functional theory in a plane-wave PAW code, using LDA, the local density approximation, with spin. DFT starts from a learned potential's guess (PET-MAD or PET-OMat) where that lies near the starting structure, and from the starting structure too where the guess goes far. A few collinear magnetic orders are tried wherever a moment survives, and the relaxation keeps the starting symmetry unless such an order lowers it. All this is at 0 K, for perfectly ordered crystals, without zero-point energy, spin–orbit coupling, a Hubbard U or long-range dispersion forces.", "caveats": ["Its PAW files were made for PBE, and in tests two programs' LDA formation energies typically differed by 0.01 eV per atom, and by 0.02 in oxides."]}, "structure": {"cell": {"a": 5.313, "b": 27.234, "c": 5.324}, "sites": [["La", "8f", 0, 0.0669, 0.5007], ["La", "8f", 0, 0.1978, 0.4966], ["Ni", "4a", 0, 0, 0], ["Ni", "8f", 0, 0.1397, 0.9994], ["O", "8e", 0.25, 0.0024, 0.25], ["O", "8e", 0.25, 0.1369, 0.25], ["O", "8e", 0.25, 0.3593, 0.25], ["O", "8f", 0, 0.0705, 0.9824], ["O", "8f", 0, 0.2151, 0.0109]], "relaxed_in": "LDA", "starting_structure": "a measured one from the Crystallography Open Database", "before_relaxation": {"space_group": "Cmce", "cell": {"a": 5.413, "b": 27.96, "c": 5.462}, "sites": [["La", "8f", 0, 0.0674, 0.4985], ["La", "8f", 0, 0.1997, 0.4908], ["Ni", "4a", 0, 0, 0], ["Ni", "8f", 0, 0.138, 0.9963], ["O", "8e", 0.25, 0.0057, 0.25], ["O", "8e", 0.25, 0.1338, 0.25], ["O", "8e", 0.25, 0.3549, 0.25], ["O", "8f", 0, 0.0689, 0.9553], ["O", "8f", 0, 0.2147, 0.0301]]}}, "values": {"volume_Å3_per_atom": 11.33, "density_g_per_cm3": 7.69, "formation_energy_eV_per_atom": -2.709, "band_gap_eV": 0.0, "magnetic_order": "none"}, "measured": ["Measured at an unlisted temperature: a = 5.413 Å, b = 27.960 Å and c = 5.462 Å (Ling et al., Journal of Solid State Chemistry 152, 517, 2000; COD 1521522). The relaxed volume is 6.8% smaller. In the measured cell, the relaxed fractional coordinates put every atom within 0.16 Å of its measured place."], "notes_on_the_results": {"notes": ["Relaxed La₄Ni₃O₁₀: space group Cmce, 34 atoms in the primitive cell, 11.33 Å³ per atom, 7.69 g/cm³", "Neighbours: La1 has 12 O at 2.57 to 2.76 Å [LaO₁₂ cuboctahedron]. La2 has 9 O at 2.37 to 2.78 Å. Ni1 and Ni2 have 6 O at 1.88 to 2.06 Å [NiO₆ octahedron]. O1, O2 and O4 have 2 Ni at 1.88 to 1.92 Å (174 to 176° apart) and 4 La at 2.50 to 2.76 Å. O3 has 2 Ni at 1.88 Å (178° apart) and 4 La (2 at 2.45 and 2 at 2.75 Å). O5 has 1 Ni at 2.06 Å and 5 La at 2.37 to 2.78 Å. The shortest La–Ni distance is 3.08 Å, La–La 3.57 Å and Ni–Ni 3.76 Å.", "DFT ends in this structure from the starting structure.", "Formation energy: −2.709 eV per atom, from double hcp La (space group P6_3/mmc), ferromagnetic fcc Ni (space group Fm-3m) and O₂ molecules.", "Magnetism: no moments. No lower state came from starting with parallel or opposed spins.", "Band gap (LDA): none, so it is a metal. The density of states at the Fermi level, averaged over about 0.1 eV, is 0.24 per eV per atom."]}, "run_times": {"this_calculation": ["The learned potential PET-OMat, first guess at the structure, which DFT may not use (34 atoms): 14 s on 4 vCPUs (AMD EPYC).", "LDA single point, 4 runs (34 atoms): from 20 s (60 k-points, light settings) to 46 s (36 k-points, spin-polarised) on 4 vCPUs (Intel Xeon), summing to 2.1 min.", "LDA single point, 25 runs (spin-polarised, light settings): from 8 s (34 atoms, 60 k-points) to 3.1 min (68 atoms, 30 k-points) on 16 vCPUs, summing to 14 min.", "LDA relaxation, 9 runs (34 atoms): from 44 s (240 k-points, 6 steps) to 7.0 min (240 k-points, spin-polarised, 5 steps) on 16 vCPUs, summing to 17 min.", "LDA single point with band energies (34 atoms, 120 k-points, bands at 123 k-points): 39 s on 16 vCPUs (AMD EPYC).", "Together these used 8.7 vCPU-hours."]}}